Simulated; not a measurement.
{"subject": "A step of wet etching: the Si–Cl bond of Si(OSiH₃)(OH)₂–Cl, attacked in water by H₃O⁺ (hydrolysis), with 3 further water molecules", "context": "The cluster is a free molecule that stands for one site of SiO₂ with leftover Cl, with no lattice to hold it. The etchant is met in acid baths. Clusters and etchants are crossed systematically, so this needn't be a workable etch, and one step's rate isn't a film's etch rate.", "cluster_smiles": "O[Si:1](O)(O[SiH3])[Cl:2]", "etchant_smiles": "[OH3+:3]", "numbered_atoms": "1 is the centre, 2 leaves it, and 3 or an atom like it attacks. Protons on N, O, S and halogens are free to move, so the names are of the starting forms.", "total_charge": 1, "method": {"search": "A learned potential (OrbMol-v2), with a correction for the solvent that we fitted to DFT, searched at random for the complexes, intermediates and saddles, with protons passing directly or by way of the other molecules. It kept only paths on which the named etchant breaks the named bond, though a water may bind the centre too, and which leave the cluster's other bonds whole. So an attack by another of the molecules, on another bond or on a capping group may be faster. Most of that search ran on a quicker network that we taught to copy the potential, which then refined the lowest. All structures are closed shells, so no path by way of radicals, or of the solid's own electrons and holes, was searched.", "structures_and_vibrations": "B3LYP-D4 in PySCF, in a C-PCM continuum of water with SMD's radii (but at least 2 Å for metals), then converged the lowest candidates, followed each saddle downhill to both its ends by relaxations in short steps, and gave the vibrations, by differences of its forces. Its basis is def2-SVP on H to F, and def2-TZVP on heavier atoms without the main groups' f functions, with diffuse functions on N, chalcogens and halogens. Every structure, vibration and energy here is from DFT or beyond. ", "energies": "Final energies are single points by PySCF, in the def2-TZVPD basis with density fitting, in SMD's continuum of water at 25 °C, with SMD18's radii for Br and I and at least 2 Å for each metal. Elements past Kr have def2's scalar-relativistic core potentials, and there is no other relativity, no spin–orbit coupling and no counterpoise correction. The second continuum is C-PCM, with 1.2 times the van der Waals radii (1.32 Å for H, and at least 2.4 Å for metals) and no surface tensions. The values in a vacuum are on the same structures. There most ions with two or more negative charges don't bind their last electrons, which only the basis holds in. CCSD(T) is a composite estimate of its basis limit in a vacuum, with ωB97M-V's solvation energy added: Hartree–Fock in quadruple zeta, MP2's correlation extrapolated from triple and quadruple zeta (both by PySCF), and Psi4's DLPNO-CCSD(T) less its local MP2 in triple zeta, with its normal cut-offs, but for a tight one on pairs and looser ones on triples. The bases are jun-cc-pV(n+d)Z for H, B to F and Al to Cl, cc-pwCVnZ for the d block, and aug-cc-pwCVnZ less its highest diffuse shell for the heavier p block, with core potentials from Cu on. The d block's outer cores and the heavier p block's d shells are correlated, and other cores are frozen. On 14 small reactions of ours, the local approximation was 0.014 eV (0.6% of their mean size) from canonical CCSD(T) on average, and at most 0.04 eV (3%), and bound every complex a little too weakly.", "charges_and_bond_orders": "Charges, Wiberg's bond orders (both in intrinsic atomic orbitals) and frontier levels are ωB97M-V's in SMD. Atoms are numbered by their lines in that point's own structure, and angles are in degrees.", "free_energies": "A free energy adds to each method's energy the zero-point and thermal terms of a rigid rotor and harmonic oscillator, with Grimme's free-rotor entropy for soft modes, at 1 mol/L. Each state is the lowest arrangement that was found for it, with no symmetry number or entropy of conformers, so values are for one bond. Changes of conformer and of hydrogen bonds, the moves of protons away from an intermediate's centre or within the reactants' and products' complexes, and a metal's uptake of water are all taken to be fast.", "barriers_and_rates": "The barrier is the largest rise in free energy along the path, from the separate reactants, their complex, or any intermediate that is reached before that rise's top. B3LYP-D4, with estimated thermal terms, judges which minima off the path are so reached. But where such a minimum seemed deep enough to raise the barrier, and its way in lay within about 30 kJ/mol of that top, ωB97M-V at 25 °C settles it for all methods. Every method's barrier is along the path that is lowest by ωB97M-V, which needn't be its own lowest. Rates are Eyring's, with no tunnelling or recrossing. The continuum is that of pure water at 25 °C at every temperature, which is a rough stand-in for a hot or concentrated bath, and its own entropy is counted in the energy. Bringing molecules together costs a gas's entropy here, so a barrier from the separate reactants probably grows too fast with temperature, by roughly 15 kJ/mol in 100 K, and these rates give no reliable activation energy."}, "known_errors": "These calculations missed their check against measurements, in every method. On 31 measured rates of molecules in water, ωB97M-V's barriers are 13 kJ/mol (17%) off on average, which is over a hundredfold in rate. It orders 49 of 53 clearly different pairs of molecules' rates rightly, but its differences are about as far off as the measured ones are large. Against 19 etch rates of Si, Ge and their compounds, each taken as one site's barrier, it's 27 kJ/mol (30%) off, and orders only 16 of 21 clear pairs rightly, so it doesn't predict selectivities. Its 22 activation energies are 30 kJ/mol (51%) too low on average. No molecule tested an oxidation, fluoride's attack on Si, or any bond of Si or Ge but Si–O, and nothing tested HfO₂, ZrO₂, a low-k film or any III–V compound but AlN. H₃O⁺ has to stay beside the bond, and one of its own few waters attacks, so its barrier is probably higher than in a bath. Water's own path also runs in such a bath, so a barrier above water's doesn't mean that this etchant slows the step. In our own tests, three new searches in place of the one, with an earlier and less thorough way of following them up, moved 102 barriers by 4 kJ/mol (6%) on average, 13 of them by over 10, and by at most 26. Converging and vibrating the structures again in a triple-zeta basis on every atom moved 21 smaller cases' barriers by 1.2 kJ/mol (1.4%) on average, and by at most 4. The forces leave out the grid's response. Adding it, on a finer grid, moved 34 structures' free energies by 0.3 kJ/mol on average (0.4% of a typical barrier), and by at most 3.", "separate_reactants": {"about": "The zero of every level is the cluster alone at 1 mol/L, and the etchant together with its waters at 1 mol/L, each in the continuum.", "cluster": {"centre": "Si2", "centre's_charge": 1.81, "centre's_neighbours": [{"atoms": "Si2–Cl4", "group": "Cl, which leaves", "length_ang": 2.074, "bond_order": 0.83, "charge": -0.38, "hydrogen_bonds_accepted": 0}, {"atoms": "Si2–O1", "group": "OH", "length_ang": 1.623, "bond_order": 0.77, "charge": -0.91, "hydrogen_bonds_accepted": 0, "angle_from_the_leaving_atom": 110}, {"atoms": "Si2–O3", "group": "OH", "length_ang": 1.625, "bond_order": 0.77, "charge": -0.91, "hydrogen_bonds_accepted": 0, "angle_from_the_leaving_atom": 109}, {"atoms": "Si2–O5", "group": "O(Si)", "length_ang": 1.604, "bond_order": 0.75, "charge": -1.02, "hydrogen_bonds_accepted": 0, "angle_from_the_leaving_atom": 108}], "highest_filled_eV": -11.325, "lowest_empty_eV": 0.578}, "etchant_with_its_waters": {"molecules": "H₃O⁺ + 3 H₂O", "highest_filled_eV": -12.24, "imaginary_modes_counted_as_real_per_cm": ["30i"]}}, "mechanism": "associative: the centre takes a new group, and the bond breaks afterwards", "lowest_path_found": [{"point": "the reactants' complex", "molecules": "Si₂H₅O₃Cl + H₃O⁺ + 3 H₂O", "centre": "Si2", "centre's_charge": 1.8, "centre's_neighbours": [{"atoms": "Si2–Cl6", "group": "Cl, which leaves", "length_ang": 2.07, "bond_order": 0.85, "charge": -0.37, "hydrogen_bonds_accepted": 0}, {"atoms": "Si2–O1", "group": "OH", "length_ang": 1.634, "bond_order": 0.73, "charge": -0.88, "hydrogen_bonds_accepted": 1, "angle_from_the_leaving_atom": 108}, {"atoms": "Si2–O3", "group": "OH", "length_ang": 1.616, "bond_order": 0.77, "charge": -0.9, "hydrogen_bonds_accepted": 1, "angle_from_the_leaving_atom": 111}, {"atoms": "Si2–O4", "group": "O(Si)", "length_ang": 1.603, "bond_order": 0.76, "charge": -1.01, "hydrogen_bonds_accepted": 0, "angle_from_the_leaving_atom": 109}], "imaginary_modes_counted_as_real_per_cm": ["12i"]}, {"point": "saddle 1", "what": "Between the two ends of its descents, Si2–O8 forms.", "unstable_mode_per_cm": "157i", "that_mode_mostly_changes": ["Si2–O8"], "free_energy_at_25_C_kJ_per_mol": {"ωB97M-V": 59.6, "PBE0-D3(BJ)": 61.8, "r²SCAN-D4": 60.8, "LC-ωPBE-D3(BJ)": 63.9, "CCSD(T)": 66.1, "ωB97M-V in C-PCM": 67.9}, "energy_without_thermal_terms_by_ωB97M-V_kJ_per_mol": -13.5, "centre": "Si2", "centre's_charge": 1.77, "centre's_neighbours": [{"atoms": "Si2–Cl6", "group": "Cl, which leaves", "length_ang": 2.145, "bond_order": 0.74, "charge": -0.44, "hydrogen_bonds_accepted": 0}, {"atoms": "Si2–O1", "group": "OH", "length_ang": 1.631, "bond_order": 0.78, "charge": -0.89, "hydrogen_bonds_accepted": 0, "angle_from_the_leaving_atom": 97}, {"atoms": "Si2–O3", "group": "OH", "length_ang": 1.66, "bond_order": 0.69, "charge": -0.86, "hydrogen_bonds_accepted": 1, "angle_from_the_leaving_atom": 99}, {"atoms": "Si2–O4", "group": "O(Si)", "length_ang": 1.618, "bond_order": 0.72, "charge": -1.02, "hydrogen_bonds_accepted": 0, "angle_from_the_leaving_atom": 101}, {"atoms": "Si2–O8", "group": "OH₂", "length_ang": 2.283, "bond_order": 0.21, "charge": -0.73, "hydrogen_bonds_accepted": 0, "angle_from_the_leaving_atom": 178}]}, {"point": "intermediate 1", "what": "an adduct", "molecules": "Si₂H₇O₄Cl + H₃O⁺ + 2 H₂O", "free_energy_at_25_C_kJ_per_mol": {"ωB97M-V": 57.2, "PBE0-D3(BJ)": 60.3, "r²SCAN-D4": 55.7, "LC-ωPBE-D3(BJ)": 63.9, "CCSD(T)": 63.1, "ωB97M-V in C-PCM": 71.3}, "energy_without_thermal_terms_by_ωB97M-V_kJ_per_mol": -25.2, "centre": "Si2", "centre's_charge": 1.79, "centre's_neighbours": [{"atoms": "Si2–Cl6", "group": "Cl, which leaves", "length_ang": 2.315, "bond_order": 0.56, "charge": -0.54, "hydrogen_bonds_accepted": 0}, {"atoms": "Si2–O1", "group": "OH", "length_ang": 1.645, "bond_order": 0.76, "charge": -0.9, "hydrogen_bonds_accepted": 0, "angle_from_the_leaving_atom": 92}, {"atoms": "Si2–O3", "group": "OH", "length_ang": 1.674, "bond_order": 0.68, "charge": -0.85, "hydrogen_bonds_accepted": 1, "angle_from_the_leaving_atom": 90}, {"atoms": "Si2–O4", "group": "O(Si)", "length_ang": 1.629, "bond_order": 0.71, "charge": -1.02, "hydrogen_bonds_accepted": 0, "angle_from_the_leaving_atom": 93}, {"atoms": "Si2–O8", "group": "OH₂", "length_ang": 1.859, "bond_order": 0.41, "charge": -0.69, "hydrogen_bonds_accepted": 0, "angle_from_the_leaving_atom": 178}]}, {"point": "saddle 2", "what": "Between the two ends of its descents, Si2–Cl6 breaks and H22 moves from O9 to O10.", "unstable_mode_per_cm": "225i", "that_mode_mostly_changes": ["O10–H22", "O9–H22"], "free_energy_at_25_C_kJ_per_mol": {"ωB97M-V": 61.2, "PBE0-D3(BJ)": 58.7, "r²SCAN-D4": 53.8, "LC-ωPBE-D3(BJ)": 64.4, "CCSD(T)": 72.0, "ωB97M-V in C-PCM": 69.8}, "energy_without_thermal_terms_by_ωB97M-V_kJ_per_mol": -10.0, "centre": "Si2", "centre's_charge": 1.85, "centre's_neighbours": [{"atoms": "Si2–Cl6", "group": "Cl, which leaves", "length_ang": 2.567, "bond_order": 0.37, "charge": -0.66, "hydrogen_bonds_accepted": 0}, {"atoms": "Si2–O1", "group": "OH", "length_ang": 1.668, "bond_order": 0.68, "charge": -0.84, "hydrogen_bonds_accepted": 1, "angle_from_the_leaving_atom": 84}, {"atoms": "Si2–O3", "group": "OH", "length_ang": 1.636, "bond_order": 0.78, "charge": -0.9, "hydrogen_bonds_accepted": 0, "angle_from_the_leaving_atom": 86}, {"atoms": "Si2–O4", "group": "O(Si)", "length_ang": 1.618, "bond_order": 0.73, "charge": -1.01, "hydrogen_bonds_accepted": 0, "angle_from_the_leaving_atom": 89}, {"atoms": "Si2–O9", "group": "OH₂", "length_ang": 1.75, "bond_order": 0.51, "charge": -0.75, "hydrogen_bonds_accepted": 0, "angle_from_the_leaving_atom": 178}], "other_changing_bonds": [{"atoms": "O9–H22", "length_ang": 1.138, "bond_order": 0.48}, {"atoms": "O10–H22", "length_ang": 1.281, "bond_order": 0.35}]}, {"point": "the products' complex", "molecules": "Si₂H₆O₄ + Cl⁻ + 2 H₃O⁺ + H₂O", "energy_without_thermal_terms_by_ωB97M-V_kJ_per_mol": -42.2, "centre": "Si2", "centre's_charge": 1.97, "centre's_neighbours": [{"atoms": "Si2–Cl6", "group": "Cl, which leaves", "length_ang": 4.066, "bond_order": 0, "charge": -0.73, "hydrogen_bonds_accepted": 2}, {"atoms": "Si2–O1", "group": "OH", "length_ang": 1.624, "bond_order": 0.78, "charge": -0.9, "hydrogen_bonds_accepted": 0}, {"atoms": "Si2–O3", "group": "OH", "length_ang": 1.643, "bond_order": 0.71, "charge": -0.87, "hydrogen_bonds_accepted": 1}, {"atoms": "Si2–O4", "group": "O(Si)", "length_ang": 1.604, "bond_order": 0.76, "charge": -1.01, "hydrogen_bonds_accepted": 0}, {"atoms": "Si2–O9", "group": "OH", "length_ang": 1.651, "bond_order": 0.7, "charge": -0.87, "hydrogen_bonds_accepted": 1}]}], "barrier": {"range_over_the_methods_kJ_per_mol": 11.2, "that_range_as_percent_of_ωB97M-V's_barrier": 18, "by_ωB97M-V_it_runs": "from the separate reactants to saddle 2", "its_parts_by_ωB97M-V_kJ_per_mol": {"energy_in_a_vacuum": 83.3, "the_continuum": -93.3, "zero_point_energy": 9.7, "thermal_enthalpy": -7.0, "minus_T_times_entropy": 68.5}, "the_same_rise_by_the_structures'_B3LYP-D4_kJ_per_mol": 64.3}, "rates": [{"celsius": 25, "barrier_by_ωB97M-V_kJ_per_mol": 61.2, "log10_of_the_rate_per_second_with_1_mol_per_L_of_etchant": {"ωB97M-V": 2.1, "PBE0-D3(BJ)": 2.0, "r²SCAN-D4": 2.1, "LC-ωPBE-D3(BJ)": 1.5, "CCSD(T)": 0.2, "ωB97M-V in C-PCM": 0.3}, "log10_of_the_dilute_rate_constant_from_the_separate_reactants_by_ωB97M-V_L_per_mol_s": 2.1}, {"celsius": 80, "barrier_by_ωB97M-V_kJ_per_mol": 73.3, "log10_of_the_rate_per_second_with_1_mol_per_L_of_etchant": {"ωB97M-V": 2.0, "PBE0-D3(BJ)": 2.1, "r²SCAN-D4": 2.2, "LC-ωPBE-D3(BJ)": 1.5, "CCSD(T)": 0.4, "ωB97M-V in C-PCM": 0.6}}, {"celsius": 160, "barrier_by_ωB97M-V_kJ_per_mol": 90.9, "log10_of_the_rate_per_second_with_1_mol_per_L_of_etchant": {"ωB97M-V": 2.0, "PBE0-D3(BJ)": 2.2, "r²SCAN-D4": 2.3, "LC-ωPBE-D3(BJ)": 1.6, "CCSD(T)": 0.7, "ωB97M-V in C-PCM": 1.0}}], "net_reaction": {"about": "That bond's reaction with the neutral reagent, between separate molecules in the continuum with no explicit water, each at 1 mol/L but for water, which is pure. Against eight measured equilibria, ωB97M-V's net reactions are 28 kJ/mol (109%) too favourable for the four in which HF replaces a borate's OH, and 6 (47%) off on average for the rest.", "smiles": "O + O[Si](O)(Cl)O[SiH3] >> Cl + O[Si](O)(O)O[SiH3]", "free_energy_at_25_C_kJ_per_mol": {"ωB97M-V": -11.6, "PBE0-D3(BJ)": -6.4, "r²SCAN-D4": -11.6, "LC-ωPBE-D3(BJ)": -9.4, "CCSD(T)": -11.8, "ωB97M-V in C-PCM": -17.3}, "energy_without_thermal_terms_by_ωB97M-V_kJ_per_mol": 2.6}, "other_saddles_or_held_points": {"about": "These are the structures' own B3LYP-D4 energies, with no thermal terms, above the reactants' complex. None is on the paths above.", "list": [{"between": ["the products' complex", "an adduct"], "is_a_saddle": true, "energy_kJ_per_mol": 59.0, "changing_bonds_ang": ["Si–Cl 2.43", "O–H 1.05", "O–H 1.13", "O–H 1.30", "O–H 1.45"]}, {"between": ["the reactants' complex", "an adduct"], "is_a_saddle": true, "energy_kJ_per_mol": 61.2, "changing_bonds_ang": ["Si–O 2.22"]}]}, "starts_in_the_search": 10773, "series": ["Si–Cl, with OH or OSiH₃ on the centre, in which what changes is the number of OSiH₃ groups on the centre", "Si(OSiH₃)(OH)₂–Cl with each etchant"], "structures_ang": {"the separate cluster": ["O -0.398 1.892 -1.157", "Si 0.564 0.752 -0.519", "O 1.664 0.321 -1.635", "Cl 1.550 1.488 1.151", "O -0.366 -0.469 -0.054", "Si -1.171 -1.394 1.054", "H -0.012 2.698 -1.533", "H 2.376 -0.298 -1.409", "H -0.539 -1.226 2.383", "H -1.083 -2.805 0.616", "H -2.585 -0.959 1.102"], "the reactants' complex": ["O 1.783 0.869 -0.243", "Si 0.473 1.462 0.531", "O -0.833 0.648 0.037", "O 0.610 1.313 2.122", "Si 0.155 1.609 3.685", "Cl 0.293 3.472 0.068", "O 2.014 -1.509 -1.661", "O -1.195 -2.070 0.545", "O -1.430 0.201 -2.553", "O -0.426 -2.160 -1.894", "H 2.653 1.283 -0.126", "H -1.068 0.581 -0.926", "H 1.292 1.245 4.558", "H -1.029 0.780 4.005", "H -0.172 3.046 3.833", "H 0.589 -1.946 -1.813", "H 2.527 -2.142 -1.133", "H -2.112 -2.336 0.720", "H 1.986 -0.681 -1.128", "H -1.188 -1.089 0.591", "H -0.940 0.709 -3.221", "H -2.365 0.267 -2.807", "H -0.845 -1.325 -2.264", "H -0.774 -2.225 -0.927"], "saddle 1": ["O -0.385 2.298 -2.645", "Si -0.584 1.546 -1.212", "O 0.349 1.988 0.088", "O -1.049 -0.004 -1.193", "Si -2.134 -1.084 -0.576", "Cl -2.408 2.532 -0.664", "O -0.432 -0.572 3.270", "O 1.386 0.567 -1.823", "O 1.761 -1.724 -0.284", "O 1.359 0.053 1.569", "H 0.364 1.999 -3.184", "H -0.021 2.672 0.670", "H -3.381 -1.054 -1.374", "H -1.508 -2.423 -0.658", "H -2.432 -0.753 0.837", "H 0.631 -0.230 2.245", "H -0.209 -1.366 3.784", "H 1.531 -0.292 -1.363", "H -1.281 -0.775 2.843", "H 2.178 1.095 -1.633", "H 2.634 -2.150 -0.283", "H 1.116 -2.447 -0.360", "H 1.514 -0.706 0.913", "H 1.002 0.827 1.032"], "intermediate 1": ["O -0.451 1.120 -2.352", "Si -0.865 0.728 -0.809", "O -0.091 1.461 0.482", "O -1.911 -0.474 -0.468", "Si -3.451 -0.798 0.029", "Cl -2.515 2.352 -0.757", "O 0.893 -1.871 1.440", "O 0.494 -0.539 -0.873", "O 3.045 0.353 -0.801", "O 2.010 0.499 1.606", "H -0.946 1.856 -2.740", "H -0.520 2.253 0.842", "H -3.755 -0.081 1.290", "H -4.431 -0.427 -1.016", "H -3.513 -2.259 0.266", "H 1.696 -0.454 1.726", "H 0.123 -2.036 2.010", "H 0.547 -1.152 -0.090", "H 1.409 -2.695 1.446", "H 1.423 -0.210 -1.022", "H 3.276 1.193 -1.233", "H 3.761 -0.265 -1.021", "H 2.600 0.471 0.786", "H 1.171 0.975 1.262"], "saddle 2": ["O -1.099 -1.541 0.501", "Si -0.071 -1.519 -0.812", "O 0.385 -2.933 -1.498", "O 0.164 -0.097 -1.547", "Si -0.566 1.141 -2.361", "Cl -2.239 -1.788 -2.160", "O 0.208 2.119 1.642", "O -0.826 -0.039 2.541", "O 1.379 -1.378 0.158", "O 2.378 0.741 0.762", "H -2.036 -1.656 0.262", "H -0.280 -3.323 -2.087", "H -1.833 1.527 -1.702", "H -0.805 0.775 -3.774", "H 0.382 2.279 -2.303", "H -1.700 0.119 2.944", "H -0.326 2.553 0.954", "H 0.369 2.799 2.319", "H -0.952 -0.664 1.728", "H -0.456 0.862 2.202", "H 1.637 -2.089 0.766", "H 1.856 -0.383 0.436", "H 1.643 1.343 1.046", "H 2.788 1.154 -0.017"], "the products' complex": ["O -0.794 2.364 2.329", "Si -0.660 1.249 1.156", "O 0.356 0.011 1.522", "O -2.125 0.632 0.944", "Si -3.241 -0.275 0.132", "Cl 3.333 0.525 1.400", "O 1.366 -1.558 -1.983", "O 2.124 0.857 -1.265", "O -0.038 1.892 -0.232", "O 0.353 -2.232 0.289", "H -0.023 2.888 2.595", "H 2.651 0.730 -0.392", "H -4.506 -0.226 0.895", "H -2.751 -1.672 0.036", "H -3.433 0.285 -1.226", "H 2.089 -2.140 -2.276", "H 0.727 -1.542 -2.718", "H 0.723 -2.018 -0.643", "H 1.872 -0.066 -1.597", "H 1.264 1.311 -0.985", "H -0.375 2.729 -0.589", "H 1.340 0.190 1.603", "H 0.302 -1.349 0.815", "H -0.552 -2.585 0.188"]}, "run_times": ["search by a learned potential (OrbMol-v2) plus a model of solvation (24 atoms): 816 s on 32 vCPUs (AMD EPYC).", "convergence of saddles, with the descents to their ends, by B3LYP-D4 in C-PCM water, in PySCF, 5 runs (24 atoms): 565 to 1,881 s each on 8 vCPUs (AMD EPYC).", "relaxation of the lowest candidates by B3LYP-D4 in C-PCM water, in PySCF, 4 runs (24 atoms): 161 to 511 s each on 8 vCPUs (AMD EPYC, Intel Xeon).", "vibrations by B3LYP-D4 in C-PCM water, in PySCF, 5 runs (24 atoms): 507 to 681 s each on 16 vCPUs (AMD EPYC, Intel Xeon).", "def2-TZVPD single points in PySCF, in four functionals in SMD water, and in ωB97M-V also in C-PCM and a vacuum, 13 runs (2 to 24 atoms): 9 to 788 s each on 4 vCPUs (AMD EPYC, Intel Xeon).", "search by a learned potential (OrbMol-v2) plus a model of solvation, 4 runs (11 to 13 atoms): 74 to 310 s each on 16 vCPUs (AMD EPYC, Intel Xeon).", "relaxation of the lowest candidates by B3LYP-D4 in C-PCM water, in PySCF, 5 runs (2 to 13 atoms): 16 to 278 s each on 4 vCPUs (AMD EPYC).", "vibrations by B3LYP-D4 in C-PCM water, in PySCF, 5 runs (2 to 13 atoms): 7 to 267 s each on 4 vCPUs (AMD EPYC, Intel Xeon).", "search by a learned potential (OrbMol-v2) plus a model of solvation, 2 runs (2 to 3 atoms): 9 to 10 s each on 4 vCPUs (AMD EPYC)."]}